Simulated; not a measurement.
{"formula": "ScZr2", "space_group": "P6/mmm", "property": "electric field gradients and quadrupole couplings", "method": {"name": "r²SCAN", "program": "dft", "known_error": "In our tests on 74 crystals, 83 quadrupole couplings of various elements lay typically 10% from the measured ones, and within 25% four times in five, though small ones can be far off."}, "notes": ["The gradients are for atoms at rest. Vzz is the tensor's principal value of largest size. A coupling is the size of eQVzz/h, for the isotope's tabulated quadrupole moment Q (Stone, IAEA, INDC(NDS)-0833, 2021)."], "caution": "Some of these results are doubtful; see the notes after them.", "structure": {"cell": {"a": 5.013, "c": 3.174}, "sites": [["Sc", "1a", 0, 0, 0], ["Zr", "2d", "1/3", "2/3", 0.5]], "relaxed_in": "r²SCAN", "starting_structure": "a calculated one from the Alexandria database"}, "values": {"sites": {"Sc": {"Vzz_1e21_V_per_m2": -0.36, "asymmetry": 0.0, "Vzz_axis": "along c (towards a neighbouring Sc)", "isotope": "45Sc", "quadrupole_coupling_size_MHz": 1.9, "highest_NQR_line_MHz": 0.407}, "Zr": {"Vzz_1e21_V_per_m2": -8.25, "asymmetry": 0.0, "isotope": "91Zr", "quadrupole_coupling_size_MHz": 35.1, "highest_NQR_line_MHz": 10.5}}}, "ground_state": {"method": "r²SCAN", "program": "dft", "energy_above_hull_meV_per_atom": 11, "magnetic_order": "none"}, "notes_on_the_results": {"notes": ["At Zr, a coarser mesh of k-points may change the gradient by up to a quarter, or by 0.04 × 10²¹ V/m² where it is small."]}, "run_times": {"this_property": ["r²SCAN single point with electric field gradients (3 atoms, 16,940 k-points): 9 s on 16 vCPUs (Intel Xeon).", "r²SCAN single point with electric field gradients (3 atoms, 6,656 k-points): 21 s on 4 vCPUs (Intel Xeon).", "Together these used 3.8 vCPU-minutes."]}}